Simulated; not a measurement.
{"formula": "LaAlIrO6", "space_group": "P-31c", "property": "infrared spectrum", "method": {"name": "r²SCAN, from the harmonic vibrations at Γ and the Born charges, with those charges from Berry phases, and with the electronic permittivity in HSE06", "program": "dft", "known_error": "In our tests of r²SCAN on 200 measured infrared and Raman lines of 41 crystals, half of the frequencies were within 1.6% and nine in ten within 7%, soft ones worst, but no intensity was compared with a measurement; none of those tests was on a magnet."}, "notes": ["In our tests HSE06's electronic permittivity was 5% below the measured one in MnO, and 7 to 25% below PBEsol+U's in four oxides.", "By symmetry, the optical modes are 3A1g + 8Eg, seen in Raman spectra alone; 5A2u + 9Eu, seen in infrared spectra alone; and 4A1u + 5A2g, seen in neither.", "Only a few kinds of bond are examined in naming a mode's motion, so it may also stretch others.", "The magnetic order has less symmetry than the atoms, and the modes are averaged over its domains, so any splitting that it causes is left out.", "The lines are at their harmonic, transverse frequencies. Stability away from Γ wasn't calculated. Intensities are areas, averaged over directions and for a mole of the formula as it's written. A relative one has the largest as 100, and is null where symmetry forbids the line. Brackets give the direction of the field that is absorbed. Only the main shares of the kinetic energy are given.", "The values leave out spin–orbit coupling.", "The remaining notes are on the crystal's structure and ground state.", "The magnetic orders were compared without spin–orbit coupling, which is strong on Ir, and can change which is lowest.", "r²SCAN can choose the wrong magnetic order, or give one to a crystal that really has none."], "caution": "The crystal's structure or ground state is in some doubt; see the notes after the results.", "values": {"infrared_active_lines": 14, "strongest_line_cm-1": 504, "its_intensity_km_per_mol": 4081, "total_intensity_km_per_mol": 9685, "highest_polar_longitudinal_frequency_cm-1": 752, "lines": [{"frequency_cm-1": 75, "symmetry": "Eg", "relative_intensity": null, "raman_active": true, "kinetic_energy": "Ir 62%, O 30%"}, {"frequency_cm-1": 88, "symmetry": "Eu (⊥ c)", "relative_intensity": 1, "raman_active": false, "kinetic_energy": "La 99%"}, {"frequency_cm-1": 110, "symmetry": "Eu (⊥ c)", "relative_intensity": 10, "raman_active": false, "kinetic_energy": "La 68%, Ir 18%"}, {"frequency_cm-1": 112, "symmetry": "A2g", "relative_intensity": null, "raman_active": false, "kinetic_energy": "Ir 74%, O 25%"}, {"frequency_cm-1": 128, "symmetry": "A2u (∥ c)", "relative_intensity": 9, "raman_active": false, "kinetic_energy": "La 59%, O 29%"}, {"frequency_cm-1": 183, "symmetry": "A1u", "relative_intensity": null, "raman_active": false, "kinetic_energy": "La 97%"}, {"frequency_cm-1": 207, "symmetry": "A2u (∥ c)", "relative_intensity": 2, "raman_active": false, "kinetic_energy": "Al 41%, Ir 36%, O 21%"}, {"frequency_cm-1": 213, "symmetry": "Eu (⊥ c)", "relative_intensity": 0, "raman_active": false, "kinetic_energy": "O 98%"}, {"frequency_cm-1": 227, "symmetry": "A2g", "relative_intensity": null, "raman_active": false, "kinetic_energy": "Al 46%, O 39%, Ir 16%"}, {"frequency_cm-1": 239, "symmetry": "Eg", "relative_intensity": null, "raman_active": true, "kinetic_energy": "O 98%"}, {"frequency_cm-1": 275, "symmetry": "A2u (∥ c)", "relative_intensity": 8, "raman_active": false, "kinetic_energy": "O 77%"}, {"frequency_cm-1": 305, "symmetry": "A1u", "relative_intensity": null, "raman_active": false, "kinetic_energy": "O 99%"}, {"frequency_cm-1": 305, "symmetry": "Eu (⊥ c)", "relative_intensity": 15, "raman_active": false, "kinetic_energy": "O 85%"}, {"frequency_cm-1": 319, "symmetry": "Eg", "relative_intensity": null, "raman_active": true, "kinetic_energy": "O 85%, Ir 15%"}, {"frequency_cm-1": 319, "symmetry": "A2g", "relative_intensity": null, "raman_active": false, "kinetic_energy": "O 68%, Al 30%"}, {"frequency_cm-1": 332, "symmetry": "A1g", "relative_intensity": null, "raman_active": true, "kinetic_energy": "O 100%"}, {"frequency_cm-1": 384, "symmetry": "Eu (⊥ c)", "relative_intensity": 0, "raman_active": false, "kinetic_energy": "Al 45%, O 38%, Ir 16%"}, {"frequency_cm-1": 392, "symmetry": "Eg", "relative_intensity": null, "raman_active": true, "kinetic_energy": "Al 56%, O 31%"}, {"frequency_cm-1": 436, "symmetry": "Eu (⊥ c)", "relative_intensity": 33, "raman_active": false, "kinetic_energy": "O 74%, Al 25%", "motion": "stretches Al–O"}, {"frequency_cm-1": 444, "symmetry": "Eg", "relative_intensity": null, "raman_active": true, "kinetic_energy": "O 83%, Al 17%", "motion": "stretches Al–O"}, {"frequency_cm-1": 504, "symmetry": "Eu (⊥ c)", "relative_intensity": 100, "raman_active": false, "kinetic_energy": "O 82%", "motion": "stretches Al–O and Ir–O"}, {"frequency_cm-1": 512, "symmetry": "Eg", "relative_intensity": null, "raman_active": true, "kinetic_energy": "O 83%", "motion": "stretches Al–O"}, {"frequency_cm-1": 515, "symmetry": "A2u (∥ c)", "relative_intensity": 8, "raman_active": false, "kinetic_energy": "O 69%, Al 29%", "motion": "stretches Al–O"}, {"frequency_cm-1": 530, "symmetry": "A2g", "relative_intensity": null, "raman_active": false, "kinetic_energy": "O 85%, Al 15%", "motion": "stretches Al–O"}, {"frequency_cm-1": 580, "symmetry": "Eu (⊥ c)", "relative_intensity": 8, "raman_active": false, "kinetic_energy": "O 99%", "motion": "stretches Ir–O"}, {"frequency_cm-1": 597, "symmetry": "Eg", "relative_intensity": null, "raman_active": true, "kinetic_energy": "O 99%", "motion": "stretches Ir–O"}, {"frequency_cm-1": 606, "symmetry": "A1u", "relative_intensity": null, "raman_active": false, "kinetic_energy": "O 99%", "motion": "stretches Al–O"}, {"frequency_cm-1": 608, "symmetry": "A1g", "relative_intensity": null, "raman_active": true, "kinetic_energy": "O 100%", "motion": "stretches Al–O"}, {"frequency_cm-1": 623, "symmetry": "Eu (⊥ c)", "relative_intensity": 11, "raman_active": false, "kinetic_energy": "O 90%", "motion": "stretches Ir–O and Al–O"}, {"frequency_cm-1": 633, "symmetry": "A2u (∥ c)", "relative_intensity": 34, "raman_active": false, "kinetic_energy": "O 83%", "motion": "stretches Ir–O"}, {"frequency_cm-1": 643, "symmetry": "Eg", "relative_intensity": null, "raman_active": true, "kinetic_energy": "O 91%", "motion": "stretches Ir–O"}, {"frequency_cm-1": 733, "symmetry": "A1u", "relative_intensity": null, "raman_active": false, "kinetic_energy": "O 99%", "motion": "stretches Ir–O"}, {"frequency_cm-1": 748, "symmetry": "A2g", "relative_intensity": null, "raman_active": false, "kinetic_energy": "O 83%", "motion": "stretches Ir–O"}, {"frequency_cm-1": 748, "symmetry": "A1g", "relative_intensity": null, "raman_active": true, "kinetic_energy": "O 100%", "motion": "stretches Ir–O"}]}, "structure": {"cell": {"a": 5.056, "c": 10.434}, "sites": [["La", "2b", 0, 0, 0], ["Al", "2c", "1/3", "2/3", 0.25], ["Ir", "2d", "2/3", "1/3", 0.25], ["O", "12i", 0.0035, 0.3739, 0.1488]], "relaxed_in": "r²SCAN", "starting_structure": "a calculated one from the Alexandria database"}, "ground_state": {"method": "r²SCAN", "program": "dft", "energy_above_hull_meV_per_atom": 16, "magnetic_order": "antiferromagnetic", "kind_of_order_is_decided_in_this_method": false}, "notes_on_the_results": {"notes": ["The Born charges, as means over directions and each element's atoms, are 4.88 for La, 3.07 for Al, 5.80 for Ir and −2.29 for O. A line's dipole needn't follow from the mean Born charges, since their principal values run from 4.11 to 6.43 for La, from 0.81 to 4.20 for Al and from −3.87 to −1.05 for O.", "The remaining notes are on the crystal's structure and ground state.", "The magnetic order is undecided, since the states that were compared may fill their orbitals differently.", "Without a U, the gap in r²SCAN of a compound with moments on an open d shell can be several times too narrow."]}, "run_times": {"this_property": ["r²SCAN finite-difference Γ-point phonons with their ground state (36 atoms, 54 k-points, spin-polarised): 14 min on 16 vCPUs (Intel Xeon).", "r²SCAN single point with Berry-phase polarisation, 28 runs (36 atoms, 160 k-points, spin-polarised): 27 s to 5.4 min each on 16 vCPUs, summing to 67 min.", "HSE06 single point (36 atoms, 20 k-points, spin-polarised): 72 s on 16 vCPUs (AMD EPYC).", "HSE06 DFPT permittivity and Born charges with their ground state (36 atoms, 20 k-points, further k-points of its own for the field's response, spin-polarised): 9.4 min on 32 vCPUs (AMD EPYC).", "Together these used 27 vCPU-hours."]}}